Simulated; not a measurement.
{"formula": "MgZrNi2Bi2", "space_group": "I-42d", "property": "Raman spectrum", "method": {"name": "harmonic modes at Γ, from force constants, Born charges and Raman tensors by perturbation theory in r²SCAN, with Placzek's formula for a powder's areas at 532 nm and 300 K, off resonance", "program": "The DFT code, with our own scripts for the modes, their symmetries and their areas", "known_error": "In our tests on 40 insulators, half of 110 measured Raman lines were met within 1.4%, and nine in ten within 7%."}, "notes": ["Strongest means of largest area. Widths aren't calculated, and a narrow line may stand taller.", "Only a few kinds of bond are examined in naming a mode's motion, so it may also stretch others.", "The vibrations are calculated without spin–orbit coupling, which can shift them with such heavy atoms.", "Stability away from Γ wasn't calculated.", "The remaining notes are on the crystal's structure and ground state.", "Without spin–orbit coupling, the gap in r²SCAN of a compound of Pb, Bi or Po can be far wider than the real one, as it is in PbTe and Bi₂Te₃."], "caution": "Some of these results are doubtful; see the notes after them.", "values": {"lines_allowed_by_symmetry": 20, "strongest_line_cm-1": null, "strongest_line_percent_of_area": null, "strongest_line_efficiency_1e-9_per_cm_per_sr": null, "total_efficiency_1e-9_per_cm_per_sr": null, "lines": [{"frequency_cm-1": 76, "symmetry": "E", "area_percent_of_strongest": null, "kinetic_energy_and_motion": "Bi 89%"}, {"frequency_cm-1": 82, "symmetry": "E", "area_percent_of_strongest": null, "kinetic_energy_and_motion": "Bi 83%"}, {"frequency_cm-1": 84, "symmetry": "B1", "area_percent_of_strongest": null, "kinetic_energy_and_motion": "Bi 81%"}, {"frequency_cm-1": 88, "symmetry": "E", "area_percent_of_strongest": null, "kinetic_energy_and_motion": "Bi 80%, Zr 15%"}, {"frequency_cm-1": 102, "symmetry": "A1", "area_percent_of_strongest": null, "kinetic_energy_and_motion": "Bi 94%"}, {"frequency_cm-1": 155, "symmetry": "B2", "area_percent_of_strongest": null, "kinetic_energy_and_motion": "Zr 46%, Ni 28%, Bi 24%"}, {"frequency_cm-1": 156, "symmetry": "E", "area_percent_of_strongest": null, "kinetic_energy_and_motion": "Ni 65%, Zr 29%; stretches Ni–Bi"}, {"frequency_cm-1": 162, "symmetry": "E", "area_percent_of_strongest": null, "kinetic_energy_and_motion": "Ni 67%; stretches Ni–Bi"}, {"frequency_cm-1": 168, "symmetry": "B1", "area_percent_of_strongest": null, "kinetic_energy_and_motion": "Zr 57%, Ni 35%"}, {"frequency_cm-1": 176, "symmetry": "E", "area_percent_of_strongest": null, "kinetic_energy_and_motion": "Ni 48%, Bi 29%; stretches Ni–Bi"}, {"frequency_cm-1": 181, "symmetry": "B2", "area_percent_of_strongest": null, "kinetic_energy_and_motion": "Ni 85%; stretches Ni–Bi"}, {"frequency_cm-1": 195, "symmetry": "B1", "area_percent_of_strongest": null, "kinetic_energy_and_motion": "Ni 63%, Zr 29%; stretches Ni–Bi"}, {"frequency_cm-1": 199, "symmetry": "A1", "area_percent_of_strongest": null, "kinetic_energy_and_motion": "Ni 94%; stretches Ni–Bi"}, {"frequency_cm-1": 201, "symmetry": "B2", "area_percent_of_strongest": null, "kinetic_energy_and_motion": "Ni 60%, Zr 31%; stretches Ni–Bi"}, {"frequency_cm-1": 205, "symmetry": "E", "area_percent_of_strongest": null, "kinetic_energy_and_motion": "Zr 52%, Ni 32%"}, {"frequency_cm-1": 212, "symmetry": "E", "area_percent_of_strongest": null, "kinetic_energy_and_motion": "Zr 46%, Ni 40%"}, {"frequency_cm-1": 215, "symmetry": "E", "area_percent_of_strongest": null, "kinetic_energy_and_motion": "Mg 80%"}, {"frequency_cm-1": 220, "symmetry": "E", "area_percent_of_strongest": null, "kinetic_energy_and_motion": "Mg 70%, Ni 17%"}, {"frequency_cm-1": 228, "symmetry": "B2", "area_percent_of_strongest": null, "kinetic_energy_and_motion": "Mg 87%"}, {"frequency_cm-1": 233, "symmetry": "B1", "area_percent_of_strongest": null, "kinetic_energy_and_motion": "Mg 88%"}], "optical_modes_by_where_symmetry_allows_them": {"Raman": "2A1 + 4B1", "Raman and infrared": "4B2 + 10E", "neither Raman nor infrared": "3A2"}, "mean_electronic_permittivity": 24.7}, "structure": {"cell": {"a": 6.218, "c": 12.434}, "sites": [["Mg", "4a", 0, 0, 0], ["Zr", "4b", 0, 0, 0.5], ["Ni", "8d", 0.2651, 0.25, 0.125], ["Bi", "8c", 0, 0, 0.2447]], "relaxed_in": "r²SCAN", "starting_structure": "a calculated one from the Open Quantum Materials Database"}, "ground_state": {"method": "r²SCAN", "program": "dft", "energy_above_hull_meV_per_atom": 0, "magnetic_order": "none"}, "notes_on_the_results": {"notes": ["In r²SCAN the crystal has almost no gap, so any laser would be in resonance.", "In r²SCAN the least direct gap is only 0.31 eV, under our limit of 0.7 eV, below which a response of third order depends strongly on the gap, and may not be converged. So the lines' areas are unsettled, and nothing that rests on them counts as a value.", "By the unsettled areas, the line of largest area, at 176 cm⁻¹ and of symmetry E, has an efficiency of 45269 × 10⁻⁹ per cm and steradian, and 40% of the area of all the transverse lines. Together, they have 111886 × 10⁻⁹ per cm and steradian.", "With a least direct gap of only 0.31 eV in r²SCAN, the Raman strengths are rough, and in our test a gap of 1.2 eV gave ZnO the wrong strongest line. They grow fast as a gap narrows, so any error in the gap shows in them, and a laser of 2.33 eV that is near the real gap, or above it, gives other strengths, by resonance.", "Polar modes are given at their transverse frequencies, with only the Raman area that is scattered within about 15 cm⁻¹ of those. Their longitudinal and oblique waves scatter at other frequencies, up to 242 cm⁻¹, and are left out of the lines, the total and the shares."]}, "run_times": {"this_property": ["r²SCAN DFPT Γ-point phonons, permittivity and Born charges with their ground state (12 atoms, 144 k-points, 10×10×10 k-mesh for the density and further k-points of its own for the field's response): 2.4 min on 16 vCPUs (Intel Xeon).", "r²SCAN DFPT Raman tensors and χ⁽²⁾ with their ground state (12 atoms, 4×4×4 k-mesh, 7×7×7 k-mesh for the density and further k-points of its own for the field's response): 28 min on 16 vCPUs (Intel Xeon).", "Together these used 8.2 vCPU-hours."]}}